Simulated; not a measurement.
{"formula": "ScO2", "space_group": "C2/m", "property": "refractive index and optical absorption", "method": {"name": "r²SCAN by independent particles, moved to HSE06's gap, without excitons, local fields, phonons or spin–orbit coupling", "program": "dft", "known_error": "In our tests on 54 crystals with direct gaps over 1.2 eV, it missed the refractive index measured below the gap by 3% on average, while Abbe numbers were about a quarter too high, and absorption near the edge was often only half the measured."}, "notes": ["Local fields, which are strong in a molecule or a molecular ion, would lower the index most along its bonds, and can halve the birefringence.", "Coordinates of k are in the reciprocal axes of the conventional cell.", "The remaining notes are on the crystal's structure and ground state.", "The gap in r²SCAN is typically 20 to 30% too narrow, by our tests."], "structure": {"cell": {"a": 6.569, "b": 3.368, "c": 5.746, "beta": 95.8}, "sites": [["Sc", "4i", 0.1784, 0, 0.2254], ["O", "4i", 0.1426, 0, 0.8536], ["O", "4i", 0.4012, 0, 0.5452]], "relaxed_in": "r²SCAN", "starting_structure": "a calculated one from the Open Quantum Materials Database"}, "values": {"refractive_index_at_long_wavelengths": 2.01, "electronic_permittivity": 4.06, "refractive_index_at_589_nm": 2.05, "refractive_index_at_589_nm_by_polarisation": {"along b": 1.98, "at 28° from c": 2.0, "at 22° from a": 2.17}, "birefringence_at_long_wavelengths": 0.172, "birefringence_at_589_nm": 0.183, "abbe_number": 41, "onset_of_direct_absorption_at_1_per_μm_eV": 5.49, "onset_above_band_gap_eV": 0.18, "onset_of_direct_absorption_at_10_per_μm_eV": 6.0, "direct_absorption_at_589_nm_per_μm": 0, "efficiency_of_an_ideal_solar_cell_0.5_μm_thick_by_direct_absorption_percent": 0.0}, "ground_state": {"method": "r²SCAN", "program": "dft", "energy_above_hull_meV_per_atom": 77, "magnetic_order": "none"}, "notes_on_the_results": {"notes": ["Every transition is moved up by 1.39 eV, which makes the least direct gap 5.47 eV, as in HSE06. The band gap in HSE06 is 5.31 eV, and without phonons nothing is absorbed between the two.", "The transition across r²SCAN's least direct gap, at a point near k = (0.95, 0.14, 0.22), is weak: its Kane energy 2|p|²/m is 0.05 eV, as a mean over polarisations. The first transition at that point whose mean Kane energy is 1 eV or more lies 1.85 eV higher.", "The polarisations' onsets lie close together: their spread, from where one reaches 1 per μm to where all do, is 0.07 eV.", "Up to 12 eV, the mean ε₂, smoothed, has a peak of 8.0 at 8.4 eV.", "The onsets share the error of HSE06's gap. In our tests on crystals other than halides to which it gave 4 to 6 eV, HSE06 missed 14 measured band gaps by 0.4 eV on average, nearly always too narrow, and 28 edges of absorption by as much, either way."]}, "run_times": {"this_property": ["HSE06 single point with band energies (6 atoms, 100 k-points, bands at 8 k-points): 7 s on 16 vCPUs (AMD EPYC).", "r²SCAN single point with independent-particle optics, 2 runs (6 atoms, 288 k-points): 6 s (1 k-point for the optics, 21 empty bands) and 77 s (26 empty bands) on 4 vCPUs (AMD EPYC).", "Together these used 7.4 vCPU-minutes."]}}